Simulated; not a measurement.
{"formula": "C24H20BNa", "space_group": "I-42m", "property": "electronic permittivity and Born charges", "method": {"name": "HSE06 perturbation theory, with the ions held, on the structure from r²SCAN+rVV10", "program": "dft", "known_error": "In our tests of HSE06 on 19 crystals without moments, the electronic permittivity was typically 2% from the measured one, and at worst 35% too low."}, "notes": ["The indices and the reflectance, at normal incidence, hold well below the gap and above the vibrations, and the polarisability is by Clausius and Mossotti's relation. A single permittivity is a mean over directions, and the single index and the reflectance follow from the mean electronic permittivity. The principal indices are listed lowest first, and the birefringence is their spread.", "Tensors have x along a and y in the plane of a and b, and a Born tensor is that of the atom at its site's listed position, with a row for each direction of the field. An element's sites are numbered in the structure's order.", "The structure's stability wasn't tested in HSE06.", "The remaining notes are on the crystal's structure and ground state.", "The gap in r²SCAN+rVV10 is typically 20 to 30% too narrow, by our tests."], "structure": {"cell": {"a": 11.332, "c": 7.126}, "sites": [["Na", "2a", 0, 0, 0], ["B", "2b", 0, 0, 0.5], ["C", "8i", 0.0804, 0.0804, 0.3584], ["C", "8i", 0.2149, 0.2149, 0.0976], ["C", "16j", 0.0402, 0.1891, 0.2876], ["C", "16j", 0.1063, 0.2557, 0.1613], ["H", "8i", 0.2337, 0.2337, 0.499], ["H", "16j", 0.0445, 0.2231, 0.6661], ["H", "16j", 0.0732, 0.3401, 0.1123]], "relaxed_in": "r²SCAN+rVV10", "starting_structure": "a measured one from the Crystallography Open Database"}, "values": {"electronic_permittivity": 2.74, "refractive_index": 1.66, "principal_refractive_indices": [1.615, 1.676, 1.676], "birefringence": 0.061, "reflectance_below_the_gap": 0.061, "electronic_polarisability_Å3_per_formula_unit": 40.1, "electronic_permittivity_tensor": [[2.81, 0, 0], [0, 2.81, 0], [0, 0, 2.61]], "born_charges_e": [{"site": "Na", "mean": 0.96, "tensor": [[0.87, 0, 0], [0, 0.87, 0], [0, 0, 1.15]]}, {"site": "B", "mean": 0.69, "tensor": [[0.48, 0, 0], [0, 0.48, 0], [0, 0, 1.12]]}, {"site": "C1", "mean": -0.21, "tensor": [[-0.19, 0.13, -0.26], [0.13, -0.19, -0.26], [-0.19, -0.19, -0.27]]}, {"site": "C2", "mean": -0.17, "tensor": [[-0.18, -0.02, -0.12], [-0.02, -0.18, -0.12], [-0.04, -0.04, -0.15]]}, {"site": "C3", "mean": -0.15, "tensor": [[0.03, -0.27, -0.07], [-0.15, -0.17, 0.04], [-0.08, 0.03, -0.3]]}, {"site": "C4", "mean": -0.06, "tensor": [[-0.02, -0.09, -0.06], [-0.09, -0.03, -0.09], [-0.02, -0.13, -0.11]]}, {"site": "H1", "mean": 0.11, "tensor": [[0.08, 0.05, -0.02], [0.05, 0.08, -0.02], [0.01, 0.01, 0.17]]}, {"site": "H2", "mean": 0.08, "tensor": [[0, -0.04, 0.06], [-0.02, 0.07, 0.01], [0.07, 0.04, 0.16]]}, {"site": "H3", "mean": 0.06, "tensor": [[0.14, 0.09, 0.01], [0.12, -0.06, 0.12], [0.02, 0.14, 0.09]]}]}, "ground_state": {"method": "r²SCAN+rVV10", "program": "dft", "energy_above_hull_meV_per_atom": 142, "magnetic_order": "none"}, "notes_on_the_results": {"notes": ["The remaining notes are on the crystal's structure and ground state.", "Its volume ends 7% smaller than in the measured structure from which it began. The calculation leaves out thermal and zero-point expansion."]}, "run_times": {"this_property": ["HSE06 single point (46 atoms, 2×2×2 k-mesh): 13 s on 16 vCPUs (AMD EPYC).", "HSE06 DFPT permittivity and Born charges with their ground state (46 atoms, 2×2×2 k-mesh, further k-points of its own for the field's response): 50 s on 16 vCPUs (AMD EPYC).", "Together these used 17 vCPU-minutes."]}}